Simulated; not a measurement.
{"formula": "YAl3(BO3)4", "space_group": "R32", "property": "relaxed structure and ground state", "method": {"name": "revPBE+D3", "program": "dft", "in_general": "The crystal is relaxed with density functional theory in a plane-wave PAW code, using revPBE+D3, with spin. That is revPBE, a GGA functional, with the D3(BJ) correction for dispersion forces. DFT starts from a learned potential's guess (PET-MAD or PET-OMat) where that lies near the starting structure, and from the starting structure too where the guess goes far. A few collinear magnetic orders are tried wherever a moment survives, and the relaxation keeps the starting symmetry unless such an order lowers it. All this is at 0 K, for perfectly ordered crystals, without zero-point energy, spin–orbit coupling or a Hubbard U."}, "structure": {"cell": {"a": 9.335, "c": 7.24}, "sites": [["Y", "3a", 0, 0, 0], ["Al", "9d", 0.4447, 0, 0], ["B", "3b", 0, 0, 0.5], ["B", "9e", 0.5568, 0, 0.5], ["O", "9e", 0.1487, 0, 0.5], ["O", "9e", 0.4084, 0, 0.5], ["O", "18f", 0.0329, 0.8164, 0.1875]], "relaxed_in": "revPBE+D3", "starting_structure": "a calculated one from the Materials Project", "before_relaxation": {"space_group": "R32", "cell": {"a": 9.365, "c": 7.312}, "sites": [["Y", "3a", 0, 0, 0], ["Al", "9d", 0.4448, 0, 0], ["B", "3b", 0, 0, 0.5], ["B", "9e", 0.5565, 0, 0.5], ["O", "9e", 0.1486, 0, 0.5], ["O", "9e", 0.4082, 0, 0.5], ["O", "18f", 0.0324, 0.8159, 0.1882]]}}, "values": {"volume_Å3_per_atom": 9.11, "density_g_per_cm3": 3.69, "formation_energy_eV_per_atom": -2.775, "band_gap_eV": 5.53, "least_direct_gap_eV": 5.59, "magnetic_order": "none"}, "notes_on_the_results": {"notes": ["Relaxed YAl₃(BO₃)₄: space group R32, 20 atoms in the primitive cell, 9.11 Å³ per atom, 3.69 g/cm³", "Neighbours: Y has 6 O at 2.32 Å [distorted YO₆ trigonal prism; 6 more O at 3.07 Å]. Al has 6 O (2 at 1.87, 2 at 1.93 and 2 at 1.94 Å) [AlO₆ octahedron, angles 78 to 99°]. B1 and B2 have 3 O at 1.37 to 1.39 Å. O1 and O2 have 1 B at 1.39 Å and 2 Al at 1.93 to 1.94 Å. O3 has 1 B at 1.37 Å, 1 Al at 1.87 Å (B–O–Al 134°) and 1 Y at 2.32 Å. The shortest Al–Al distance is 3.01 Å and Y–Al 3.65 Å.", "Formation energy: −2.775 eV per atom, from hcp Y (space group P6_3/mmc), fcc Al (space group Fm-3m), α-rhombohedral B (space group R-3m) and O₂ molecules.", "Magnetism: no moments survive from a start with parallel spins.", "Band gap (revPBE+D3): 5.53 eV, indirect, from the zone-boundary point k = (0, 1, 0.5) to a point near k = (0.03, 0, 0.57). The least direct gap is 5.59 eV, at a point near k = (0.14, 0, 0.57). Here k is in the reciprocal axes of the conventional cell."]}, "run_times": {"this_calculation": ["revPBE+D3 single point, 2 runs (20 atoms): 6 s (208 k-points) and 10 s (4×4×4 k-mesh, spin-polarised) on 4 vCPUs (AMD EPYC).", "revPBE+D3 relaxation (20 atoms, 4×4×4 k-mesh, 6 steps): 18 s on 4 vCPUs (AMD EPYC).", "revPBE+D3 single point with band energies, 3 runs (20 atoms, 4×4×4 k-mesh): from 8 s (bands at 24 k-points) to 16 s (bands at 46 k-points) on 4 vCPUs, summing to 37 s.", "s-dftd3, D3 dispersion energies at several volumes (20 atoms): 2 s on 4 vCPUs (Intel Xeon).", "Together these used 4.9 vCPU-minutes."]}}